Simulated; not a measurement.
{"formula": "Ca2InBi4", "space_group": "I4/mmm", "property": "Bader charges", "method": {"name": "r²SCAN+rVV10, with Bader's analysis of the density", "program": "our DFT code", "known_error": "In our tests on over 100 crystals, our DFT code's and VASP's mean charges of an element differed by 0.01 e in the median, and by about 0.3 e at most, in perchlorates, where our DFT code's match a calculation with all the electrons."}, "notes": ["A Bader charge is not an oxidation state: in a salt it's usually smaller, and in an alloy it also counts how the atoms share the space.", "Our own script averages the atoms' charges, and gives any maximum of the density on a bond between two like atoms of a non-metal or metalloid to those atoms.", "Electrons between the atoms, as in an electride, count as an atom's unless the density has a maximum there.", "The values leave out spin–orbit coupling."], "values": {"mean_charges_e": {"Ca": 1.38, "In": -0.1, "Bi": -0.66}, "mean_basin_volumes_Å3": {"Ca": 15.6, "In": 27.6, "Bi": 40.6}}, "structure": {"cell": {"a": 6.779, "c": 9.62}, "sites": [["Ca", "4c", 0, 0.5, 0], ["In", "2a", 0, 0, 0], ["Bi", "8f", 0.25, 0.25, 0.25]], "relaxed_in": "r²SCAN+rVV10", "starting_structure": "a calculated one from the Alexandria database"}, "ground_state": {"method": "r²SCAN+rVV10", "program": "our DFT code", "energy_above_hull_meV_per_atom": 83, "magnetic_order": "none"}, "notes_on_the_results": {"notes": ["The remaining notes are on the crystal's structure and ground state.", "The crystal's relaxation began in space group Fmmm with 7 atoms in the primitive cell, and ended within 0.03 Å of the higher symmetry of space group I4/mmm."]}, "run_times": {"this_property": ["Our DFT code, r²SCAN+rVV10 single point with Bader charges (7 atoms, 432 k-points): 33 s on 4 vCPUs (AMD EPYC)."]}}